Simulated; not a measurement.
{"formula": "La2YTaO7", "space_group": "Cmcm", "property": "refractive index and optical absorption", "method": {"name": "r²SCAN by independent particles, moved to HSE06's gap, without excitons, local fields, phonons or spin–orbit coupling", "program": "dft", "known_error": "In our tests on 54 crystals with direct gaps over 1.2 eV, it missed the refractive index measured below the gap by 3% on average, while Abbe numbers were about a quarter too high, and absorption near the edge was often only half the measured."}, "notes": ["r²SCAN misplaces the f levels of La, so the transitions from or to them are unreliable.", "The onsets share the error of HSE06's gap. In our tests on 35 oxides of early transition metals to which it gave over 4 eV, HSE06's gap was always wider than the measured one, mostly an edge of absorption, by 1.0 eV on average.", "Coordinates of k are in the reciprocal axes of the conventional cell.", "The remaining notes are on the crystal's structure and ground state.", "In a wide-gap oxide of Ti, V, Nb, Ta, Mo or W, the gap in r²SCAN is typically 0 to 15% below the measured edge of absorption, by our tests."], "caution": "Some of these results are doubtful; see the notes after them.", "structure": {"cell": {"a": 7.59, "b": 11.022, "c": 7.685}, "sites": [["La", "8g", 0.2345, 0.2666, 0.25], ["Y", "4a", 0, 0, 0], ["Ta", "4b", 0, 0.5, 0], ["O", "4c", 0, 0.1272, 0.25], ["O", "4c", 0, 0.4479, 0.25], ["O", "4c", 0, 0.88, 0.25], ["O", "16h", 0.1932, 0.3803, 0.5274]], "relaxed_in": "r²SCAN", "starting_structure": "a guess, made by putting other elements into another crystal's structure, and relaxing or resizing it with learned potentials"}, "values": {"refractive_index_at_long_wavelengths": 2.03, "electronic_permittivity": 4.11, "refractive_index_at_589_nm": 2.07, "refractive_index_at_589_nm_by_polarisation": {"along a": 2.08, "along b": 2.08, "along c": 2.05}, "birefringence_at_long_wavelengths": 0.033, "birefringence_at_589_nm": 0.037, "abbe_number": 37, "onset_of_direct_absorption_at_1_per_μm_eV": 5.33, "onset_above_band_gap_eV": 0.32, "onset_of_direct_absorption_at_10_per_μm_eV": 5.76, "direct_absorption_at_589_nm_per_μm": 0, "efficiency_of_an_ideal_solar_cell_0.5_μm_thick_by_direct_absorption_percent": 0.0}, "ground_state": {"method": "r²SCAN", "program": "dft", "energy_above_hull_meV_per_atom": 79, "magnetic_order": "none"}, "notes_on_the_results": {"notes": ["Every transition is moved up by 1.07 eV, which makes the least direct gap 5.13 eV, as in HSE06. The band gap in HSE06 is 5.00 eV, and without phonons nothing is absorbed between the two.", "The transition across r²SCAN's least direct gap, at a point near k = (0.3, 0, 0), is weak: its Kane energy 2|p|²/m is 0.07 eV, as a mean over polarisations (0.00 along a, 0.00 along b and 0.22 along c). The first transition at that point whose mean Kane energy is 1 eV or more lies 0.75 eV higher.", "Some polarisation reaches 1 per μm at 5.18 eV, and at 5.43 eV all of them do, a spread of 0.25 eV. By axis, it is first reached at 5.32 eV along a, 5.34 eV along b and 5.18 eV along c. In between, the strongest absorption falls back to 1.1 per μm, at 5.32 eV.", "Up to 12 eV, the mean ε₂, smoothed, has peaks of 4.9 at 6.7 eV, 5.7 at 7.8 eV, 5.1 at 9.9 eV and 4.7 at 10.9 eV.", "Spin–orbit coupling, which is left out, narrows the least direct gap by 0.07 eV, and may move the onsets by as much."]}, "run_times": {"this_property": ["HSE06 single point with band energies (22 atoms, 3×3×3 k-mesh, bands at 7 k-points): 27 s on 16 vCPUs (AMD EPYC).", "r²SCAN single point with independent-particle optics, 2 runs (22 atoms, 60 k-points): 59 s (1 k-point for the optics, 107 empty bands) and 10 min (136 empty bands) on 4 vCPUs (AMD EPYC).", "Together these used 52 vCPU-minutes."]}}